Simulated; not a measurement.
{"material": "I4/mcm Fe₂B(001) on I4/mmm TiGa₃(112)", "family": "joints between two conductors", "design": {"substrate": "TiGa3", "film": "Fe2B", "fit": 1}, "method": "One abrupt interface between two stoichiometric slabs in vacuum, at 0 K, with the film strained to the substrate. Indices are on the axes of each space group's standard setting. Each crystal was relaxed beforehand in r²SCAN+rVV10 in VASP. The learned potential PET-MAD ranked its faces and endings, and with D3 chose the arrangement, and but for magnetic metals and some other magnets set the film's thinning and inner displacements and each slab's far face, which DFT holds as they are. r²SCAN+rVV10 in our DFT code (PAW, 480 eV, dipole correction) relaxed up to 6 Å on each side of the interface, and the same atoms of each slab alone, for up to three pairs of endings. The values are those of the pair with the highest work of separation less the cost of its two cuts, which is the potential's less what the bare slabs gain in DFT.", "check_against_measurements": {"summary": "The works were compared with published values for 30 pairs. The 6 pairs of solid elements, whose values rest on estimated surface energies, were 0.27 J/m² off (root mean square), but the 24 of a metal on a carbide, nitride or boride, mostly measured as liquid drops and then raised by 28% (the median by which the solid metals' calculated surface energies exceed their liquids' measured surface tensions), were 1.3 J/m² too high on average, and their differences hardly beat predicting none (1.15 against 1.26 J/m²). The work functions of 41 faces, nearly all of elements, were 0.31 eV off, and 0.11 eV too low on average. Works between other compounds, and the distance, are unchecked. About a fifth of the library was added after this comparison: most of its magnets, ordered alloys and semimetals, every crystal of over 24 atoms, and those with Pr, Nd or a noble gas.", "properties": {"work of separation": {"bar": "missed, with an error in a change of 1.18 J/m², against a bar of 0.45 and 1.44 for predicting no change", "least_change_taken_as_resolved": "1.45 J/m²"}, "contact potential": {"bar": "missed, with an error in a change of 0.41 eV, against a bar of 0.30 and 0.82 for predicting no change", "least_change_taken_as_resolved": "0.45 eV"}}}, "warnings": ["Nothing tests how far the two crystals would react in time, or whether this interface could be grown. Other faces, endings or oxygen contents can give very different values."], "substrate": {"formula": "TiGa3", "space_group": "I4/mmm", "lattice_lengths_A": [3.751, 3.751, 8.709], "face": "(112)", "cells_in_the_ending": 1, "outer_planes_before_relaxing": "TiGa₃, TiGa₃ at 2.3 Å", "on_the_relaxed_bare_face": "each element's outermost atom lies at a depth of 0.0 Å for Ga and 0.4 Å for Ti", "bare_work_function_eV": 4.14}, "film": {"formula": "Fe2B", "space_group": "I4/mcm", "lattice_lengths_A": [5.081, 5.081, 4.226], "face": "(001)", "cells_in_the_ending": 1, "outer_planes_before_relaxing": "B₂, Fe₄ at 1.1 Å, B₂ at 2.1 Å", "on_the_relaxed_bare_face": "each element's outermost atom lies at a depth of 0.0 Å for B and 0.6 Å for Fe", "note": "The lattice lengths are the unstrained crystal's, and the bare levels the strained film's.", "bare_work_function_eV": 5.51}, "fit": "1 cell of Fe₂B(001) on 1 of TiGa₃(112), with [100] along [11-1], in 27.0 Å² and 60 atoms; the film is strained by +4.4% and +0.4% in the plane and −2.6% along its normal", "values": {"work_of_separation_J_per_m2": 3.62, "shortest_distance_across_A": 2.2, "contact_potential_eV": 1.37}, "standard_errors": {"work_of_separation_J_per_m2": 0.03, "contact_potential_eV": 0.43, "shortest_distance_across_A": 0.13}, "definitions": {"work_of_separation_J_per_m2": "The energy to part the interface into two relaxed slabs, with the film still strained.", "shortest_distance_across_A": "The shortest distance between an atom of the substrate and one of the film.", "contact_potential_eV": "The film's work function less the substrate's, on the bare faces that join.", "standard_errors": "Rough allowances for tied endings, a field in a slab, charge in r²SCAN's bands or a semimetal's gap on the k-mesh. They aren't statistical, and leave out the method's own error."}, "search": ["the learned potential PET-MAD, with D3's dispersion, relaxed 30 placings of 3 pairs of endings, and has a work of separation of 4.76 J/m² for this one", "TiGa₃ ends, before relaxing and in one cell of its face, in TiGa₃, TiGa₃ at 2.3 Å", "Fe₂B ends, before relaxing and in one cell of its face, in B₂, Fe₄ at 1.1 Å, B₂ at 2.1 Å", "the potential has no spin, and was given Cr in place of Fe", "in the search, ferromagnetic Fe₂B kept its bulk's structure throughout"], "other_endings": ["in the same DFT with Fe₂B ending in B, Fe₄ at 1.1 Å, B₂ at 2.1 Å (the cut goes through a plane of B₂, and leaves it partly filled, with B), which ranks 0.43 J/m² behind: contact potential +1.11 eV and work of separation 3.56 J/m², with a bare work function of 5.25 eV for Fe₂B and B–Ga nearest across (its joined cell's furthest atom, of Ga, moved 0.39 Å)", "in the same DFT with Fe₂B ending in Fe₄, B₂ at 1.1 Å, Fe₄ at 2.1 Å, which ranks 0.68 J/m² behind: contact potential +0.51 eV and work of separation 3.69 J/m², with a bare work function of 4.65 eV for Fe₂B and Fe–Ga nearest across (its joined cell's furthest atom, of Ga, moved 0.19 Å)", "another pair of endings ties with the first, in this ranking or in the potential's alone, so its values could have come first"], "bonding": "shortest distance across 2.20 Å (B–Ga, the film's atom first); contacts within 1.17 times their covalent radii and 0.7 Å of both atoms' shortest: B–Ga 14.8 per nm² at 2.20–2.39 Å, B–Ti 7.4 per nm² at 2.29–2.50 Å, Fe–Ga 25.9 per nm² at 2.45–2.84 Å, Fe–Ti 3.7 per nm² at 2.62 Å", "structure": {"cell_A": [[5.098, 0.0, 0.0], [0.0, 5.304, 0.0], [0.0, 0.0, 38.4]], "symbols": "Ti Ga Ga Ga Ti Ga Ga Ga Ti Ga Ga Ga Ti Ga Ga Ga Ti Ga Ga Ga Ti Ga Ga Ga Fe Fe Fe Fe B B Fe Fe Fe Fe B B Fe Fe Fe Fe B B Fe Fe Fe Fe B B Fe Fe Fe Fe B B Fe Fe Fe Fe B B", "substrate_atoms": 24, "positions_from_the_learned_potential_A": [[3.32, 2.65, 7.44], [3.0, 5.3, 7.15], [0.69, 1.39, 7.28], [0.69, 3.91, 7.28], [4.63, 5.3, 9.47], [4.71, 2.65, 9.6], [2.12, 3.98, 9.55], [2.12, 1.32, 9.55], [0.96, 2.65, 11.81], [0.96, 0.0, 11.81], [3.51, 1.33, 11.81], [3.51, 3.98, 11.81], [2.37, 5.29, 14.08], [2.37, 2.64, 14.06], [4.91, 3.96, 14.06], [4.91, 1.31, 14.05], [3.74, 2.61, 16.32], [3.79, 5.26, 16.3], [1.21, 1.39, 16.29], [1.2, 4.01, 16.36], [0.09, 0.29, 18.52], [4.5, 2.92, 18.8], [1.94, 3.88, 18.82], [2.67, 1.19, 18.65], [4.49, 2.9, 31.25], [2.79, 1.13, 31.25], [0.24, 0.25, 31.25], [1.95, 3.78, 31.25], [3.64, 4.67, 30.22], [1.09, 2.01, 30.22], [1.95, 0.25, 29.19], [0.24, 3.78, 29.19], [2.79, 2.9, 29.19], [4.49, 1.13, 29.19], [1.09, 2.01, 28.16], [3.64, 4.67, 28.16], [4.49, 2.9, 27.14], [2.79, 1.13, 27.14], [0.24, 0.25, 27.14], [1.95, 3.78, 27.14], [3.64, 4.67, 26.11], [1.09, 2.01, 26.11], [1.95, 0.25, 25.08], [0.24, 3.78, 25.08], [2.79, 2.9, 25.08], [4.49, 1.13, 25.08], [1.09, 2.01, 24.05], [3.64, 4.67, 24.05], [4.49, 2.9, 23.02], [2.79, 1.13, 23.02], [0.24, 0.25, 23.02], [1.95, 3.78, 23.02], [3.64, 4.67, 21.99], [1.09, 2.01, 21.99], [1.95, 0.25, 20.96], [0.24, 3.78, 20.96], [2.79, 2.9, 20.96], [4.49, 1.13, 20.96], [1.09, 2.01, 19.93], [3.64, 4.67, 19.93]], "relaxed_positions_A": [[3.32, 2.65, 7.44], [3.0, 5.3, 7.15], [0.69, 1.39, 7.28], [0.69, 3.91, 7.28], [4.63, 5.3, 9.47], [4.71, 2.65, 9.6], [2.12, 3.98, 9.55], [2.12, 1.32, 9.55], [0.96, 2.65, 11.81], [0.96, 0.0, 11.81], [3.51, 1.33, 11.81], [3.51, 3.98, 11.81], [2.33, 5.32, 14.08], [2.35, 2.67, 14.08], [4.87, 4.0, 14.07], [4.88, 1.34, 14.07], [3.69, 2.68, 16.39], [3.72, 5.33, 16.33], [1.15, 1.41, 16.33], [1.14, 4.02, 16.33], [0.04, 0.23, 18.58], [4.68, 2.88, 18.81], [2.24, 4.03, 18.66], [2.59, 1.34, 18.61], [4.52, 2.86, 31.25], [2.82, 1.09, 31.25], [0.27, 0.21, 31.25], [1.97, 3.74, 31.25], [3.67, 4.63, 30.22], [1.12, 1.97, 30.22], [1.97, 0.21, 29.19], [0.27, 3.74, 29.19], [2.82, 2.86, 29.19], [4.52, 1.09, 29.19], [1.12, 1.97, 28.16], [3.67, 4.63, 28.16], [4.52, 2.86, 27.13], [2.82, 1.09, 27.13], [0.27, 0.21, 27.13], [1.97, 3.74, 27.13], [3.67, 4.63, 26.1], [1.12, 1.97, 26.1], [1.97, 0.21, 25.07], [0.27, 3.74, 25.07], [2.82, 2.86, 25.07], [4.52, 1.09, 25.07], [1.12, 1.97, 24.04], [3.67, 4.63, 24.03], [4.51, 2.85, 23.01], [2.81, 1.08, 23.0], [0.29, 0.21, 23.0], [1.97, 3.72, 23.01], [3.68, 4.63, 22.0], [1.11, 1.95, 21.97], [1.99, 0.21, 20.88], [0.33, 3.76, 20.97], [2.78, 2.89, 20.93], [4.46, 1.12, 20.94], [1.08, 1.92, 20.1], [3.77, 4.62, 20.17]], "largest_force_eV_per_A": 0.071}, "run_times": ["structure search with the learned potential PET-MAD and D3 (60 atoms): 102 s on 16 vCPUs (Intel Xeon).", "r²SCAN+rVV10 relaxation of a slab in our DFT code, 7 runs (24 to 60 atoms): 53 to 1,971 s each on 16 vCPUs (Intel Xeon).", "r²SCAN+rVV10 single point of a slab in our DFT code, 7 runs (24 to 60 atoms): 30 to 646 s each on 16 vCPUs (Intel Xeon)."]}